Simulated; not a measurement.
{"formula": "Y2Ir3CuGa4", "space_group": "P-4m2", "property": "relaxed structure and formation energy", "method": {"name": "r²SCAN", "program": "dft", "known_error": "On alloys and other crystals with few anions or none in our tests, it missed measured formation enthalpies by 0.05 eV per atom and volumes by 1.5% on average. Its competing phases and elements may have used any of our builds. Put on one zero, their energies agreed within 0.13 meV per atom in nine of ten, but about one magnetic run in fifty ended in another state."}, "notes": ["A learned potential took the relaxation's first steps, and DFT finished it. No distortion of lower symmetry was looked for, except any that an order of spins or orbitals brings, so the crystal may be unstable against one.", "The values with spin–orbit coupling rest on a further run, with no atom moved. All the others leave it out.", "The hull is built from a list of measured and predicted phases of these elements, in the same method. Most of those were relaxed by a learned potential and then loosely by DFT, which in a few left the potential's cell as it was.", "In our tests the cohesive energies of 22 transition metals missed by 0.4 eV per atom on average, and a compound carries its elements' errors in proportion.", "The states at the Fermi level are averaged over about 0.1 eV.", "A label such as Ir1 counts that element's sites, in the structure's order.", "The formation energy is relative to hcp Y (ferromagnetic in r²SCAN, unlike the real metal; the moments lower that metal by about 40 meV per Y atom), fcc Ir, fcc Cu and α-Ga.", "Our list of phases has no other structure of this formula, so none was compared."], "structure": {"cell": {"a": 4.013, "c": 10.937}, "sites": [["Y", "2g", 0, 0.5, 0.2525], ["Ir", "1a", 0, 0, 0], ["Ir", "2g", 0, 0.5, 0.641], ["Cu", "1b", 0.5, 0.5, 0], ["Ga", "1c", 0.5, 0.5, 0.5], ["Ga", "1d", 0, 0, 0.5], ["Ga", "2g", 0, 0.5, 0.8686]], "relaxed_in": "r²SCAN", "before_relaxation": {"source": "a calculated one from the Alexandria database", "space_group": "P-4m2", "cell": {"a": 4.016, "c": 11.198}, "sites": [["Y", "2g", 0, 0.5, 0.2547], ["Ir", "1a", 0, 0, 0], ["Ir", "2g", 0, 0.5, 0.643], ["Cu", "1b", 0.5, 0.5, 0], ["Ga", "1c", 0.5, 0.5, 0.5], ["Ga", "1d", 0, 0, 0.5], ["Ga", "2g", 0, 0.5, 0.8676]]}}, "values": {"formation_energy_eV_per_atom": -0.707, "energy_above_hull_meV_per_atom": 61, "cohesive_energy_eV_per_atom": 5.19, "band_gap_eV": 0.0, "states_at_fermi_level_per_eV_per_atom": 0.53, "unenhanced_sommerfeld_coefficient_mJ_per_K2_per_mol_of_atoms": 1.25, "density_g_per_cm3": 10.34, "volume_Å3_per_atom": 17.61, "magnetic_order": "none", "formation_energy_with_spin_orbit_eV_per_atom": -0.697, "band_gap_with_spin_orbit_eV": 0.0, "states_at_fermi_level_with_spin_orbit_per_eV_per_atom": 0.53, "dimensions_of_bonding": 3, "is_polar": false, "nearest_neighbours_Å": {"Cu–Ga": 2.47, "Ir–Ga": 2.47, "Y–Ir": 3.07}, "neighbours": {"Y": "6 Ir (4 at 3.07 and 2 at 3.41 Å), 8 Ga (4 at 3.13 and 4 at 3.37 Å) and 2 Cu at 3.41 Å", "Ir1": "4 Ga at 2.47 Å, 4 Cu at 2.84 Å and 4 Y at 3.41 Å [distorted cuboctahedron]", "Ir2": "5 Ga (1 at 2.49 and 4 at 2.53 Å) and 4 Y at 3.07 Å", "Cu": "4 Ga at 2.47 Å, 4 Ir at 2.84 Å and 4 Y at 3.41 Å [distorted cuboctahedron]", "Ga1 and Ga2": "4 Ir at 2.53 Å, 4 Ga at 2.84 Å and 4 Y at 3.37 Å [distorted cuboctahedron]", "Ga3": "3 Ir (2 at 2.47 and 1 at 2.49 Å), 2 Cu at 2.47 Å and 4 Y at 3.13 Å"}, "lowest_mixture_of_other_formulas": [{"formula": "Y2Ir3Ga5", "space_group": "Ibam", "share_of_atoms": 0.75, "formation_energy_eV_per_atom": -0.843, "structure_is_from": "Alexandria"}, {"formula": "Cu", "share_of_atoms": 0.1}, {"formula": "YIr2", "space_group": "Fd-3m", "share_of_atoms": 0.075, "formation_energy_eV_per_atom": -0.872, "structure_is_from": "the Materials Project"}, {"formula": "YIrGa", "space_group": "Pnma", "share_of_atoms": 0.075, "formation_energy_eV_per_atom": -0.944, "structure_is_from": "the Materials Project"}], "energy_above_that_mixture_meV_per_atom": 61}, "notes_on_the_results": {"notes": ["No lower state came from starting with parallel or opposed spins."]}, "run_times": {"relaxation_and_ground_state": ["The learned potential PET-MAD, first guess at the structure, which DFT may not use (10 atoms): 12 s on 4 vCPUs (AMD EPYC).", "r²SCAN single point, 11 runs: from 15 s (10 atoms, 196 k-points, light settings) to 73 s (20 atoms, 98 k-points, spin-polarised, light settings) on 4 vCPUs (AMD EPYC), summing to 5.8 min.", "r²SCAN single point (20 atoms, 100 k-points, spin-polarised, light settings): 30 s on 16 vCPUs (AMD EPYC).", "r²SCAN relaxation, 2 runs (10 atoms): 17 s (256 k-points, 6 steps) and 21 s (486 k-points, 5 steps) on 16 vCPUs (AMD EPYC).", "r²SCAN single point with band energies (10 atoms, 256 k-points, bands at 126 k-points): 9 s on 16 vCPUs (AMD EPYC).", "r²SCAN single point with density of states (10 atoms, 147 k-points, 1,176-point k-mesh for the density of states): 35 s on 4 vCPUs (AMD EPYC).", "r²SCAN+SOC single point with density of states (10 atoms, 147 k-points, 1,176-point k-mesh for the density of states): 31 s on 16 vCPUs (AMD EPYC).", "Together these used 55 vCPU-minutes."]}}